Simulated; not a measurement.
{"film": "amorphous In–Zn oxide (In:Zn = 1:1)", "defect": "an oxygen vacancy", "method": "Plane-wave PAW DFT in VASP 6.6.1, with the potentials In_d, Ga_d_GW, Zn, O and H, at 450 eV, in a periodic amorphous cell of about 72 metal atoms, made self-consistent at the one k-point (¼, ¼, ¼). Each run begins with a rough one in PBEsol, which in a charged cell gives a BRMIX warning, as it starts from neutral atoms. Every run is a single point at a structure that r²SCAN relaxed in our DFT code, in a cell that a learned potential had quenched. A defect's structure is a minimum from a search about one site. It needn't be the lowest there, nor its charge the stable one. The cell has one defect for about 100 O, and a uniform background cancels any charge. Its O are matched to the perfect film's by the least movement, which also names any vacant site, and a distance from the defect is from the nearest of that site and its H. r²SCAN and LAK are meta-GGAs, and HSE06 is a screened hybrid. A quadrupole coupling, as NMR sees it, is C_Q = eQV_zz/h, where V_zz is the largest principal value in size of the electric field gradient at the nucleus, with the atoms at rest and no spin. η is that tensor's asymmetry, from 0 to 1, and near 1 the sign of C_Q means little. Q is 2.85783 for ²H, −25.58 for ¹⁷O, 772 for ¹¹⁵In, 107 for ⁷¹Ga and 122 for ⁶⁷Zn, in mb (Pyykkö, Mol. Phys. 116, 1328, 2018), the last good to 8%. The cores are frozen, so their polarisation is left out. The atoms described are any H, any hydroxyl's O, the nearest metal to any H on metal and, where electrons are trapped, the nearby metal or pair of metals whose spheres gain most s electrons in r²SCAN. Beside an H, those must also match the metals that hold the electrons in our DFT code. If that leaves no O or no metal, the most changed one is added, which is that within 4 Å whose 1s level the defect moves most, up or down. In, Ga and Zn count as bonded to O within 2.65, 2.35 and 2.5 Å, and to H within 2.45, 2.2 and 2.25, and H to O within 1.3.", "film's_making": "The film is modelled by 7 cubic, periodic and stoichiometric cells of 162 atoms, with no surface and no hydrogen of their own. A learned potential cooled each from a melt, at 10 K/ps from 1,900 to 700 K, at no pressure. 5 more of this film's cells were dropped for beginning to crystallise. r²SCAN relaxed the cells to zero pressure, though a cube keeps a shear stress of about 1 GPa, and aged them: it put a vacancy (neutral, and +2) or a proton at each O, or a hydride beside each metal atom, relaxed, undid that and relaxed again, and kept any form that was over 0.04 eV lower with no O–O or metal–metal bond. A wider search can still find lower ones. A sputtered or ALD film isn't made so, and its structure may differ.", "known_errors": "Against PySCF's r²SCAN with all electrons in 11 small molecules, the gradients at In, Ga and Zn were on average 10 to 12% too small with the usual potentials, and 2 to 4% with semicore ones, which free the next s and p shells. With either they were about 4% too small at O, and 3% too large at H. In four cells of amorphous InGaZnO₄, semicore potentials raised In's by 10%, Ga's by 9% and Zn's by 4%. No value here is corrected for that. In five defects' cells with the usual potentials, a cutoff of 600 eV or four k-points moved an element's in r²SCAN by under 1% on average. No larger cell was tried, and no second code has repeated a film.", "lab_check": "Against seven measured couplings of Zn, Ga and O in crystalline oxides and hydroxides, r²SCAN's median miss was 20%, which misses our bar of 15%, LAK's 20% and HSE06's 18%. r²SCAN's were 20 to 26% too small at three Ga, 43% at the one Zn, and up to 17% too large at three O. With semicore potentials, which we tried afterwards, its median miss was 18%. We found none at In or H, or in a film.", "series": "Quadrupole couplings: oxygen vacancies in amorphous In–Zn oxide (In:Zn = 1:1)", "cell": {"name": "cell 1, site 97", "atoms_with_no_defect": "In36 Zn36 O90", "side_Å": 12.82, "film's_density_g/cm³": 6.32}, "charge": "0", "metals_about_the_vacant_site_in_the_perfect_film": "In2Zn", "atoms_within_4_Å_of_the_defect_or_described_below,_by_their_numbers_in_this_cell,_xyz_in_Å": "the vacant site: 0.00 0.00 0.00; Zn 57: -1.40 0.81 0.35; In 21: 0.12 -1.57 0.55; In 34: 1.31 1.59 -0.14; O 158: -1.57 0.86 -1.74; O 102: -0.74 2.66 0.23; O 140: -2.05 -1.99 -0.08; O 78: 1.07 1.73 -2.20; O 151: 1.56 1.72 2.00; O 117: 3.06 0.26 0.17; In 16: -0.17 0.27 -3.18; O 81: 0.35 -3.13 -1.00; O 160: -3.32 0.43 0.49; O 90: -0.45 -2.30 2.46; In 28: -2.96 -0.73 -1.55; Zn 51: -1.28 2.86 -1.62; Zn 38: 3.23 -1.64 0.34; Zn 37: 0.02 1.57 3.31; O 72: 1.97 -2.86 1.24; O 145: 1.42 -0.97 -3.36; Zn 43: -3.28 -1.47 1.40", "about_this_form": ["In r²SCAN this form's highest filled level lies 0.3 to 0.7 eV under the conduction edge. "], "nuclei": [{"nucleus": "¹⁷O of atom 102", "is": "the most changed O within 4 Å", "neighbours_(and_how_many_O_each_metal_has)": "Zn at 1.93 Å (4 O), Zn at 1.97 Å (3 O), In at 2.18 Å (5 O), In at 2.34 Å (5 O)", "from_the_defect_Å": 2.77, "in_the_perfect_film": "Zn at 1.87 Å (4 O), Zn at 2.00 Å (4 O), In at 2.23 Å (5 O), In at 2.40 Å (6 O)", "moved_from_there_Å": 0.23, "in_the_perfect_film_in_r²SCAN": {"C_Q_MHz": -1.87, "η": 0.84}, "C_Q_MHz": {"r²SCAN": 2.53, "LAK": 2.38, "HSE06": 2.61}, "η": {"r²SCAN": 0.45, "LAK": 0.43, "HSE06": 0.5}}, {"nucleus": "¹¹⁵In of atom 21", "is": "a metal with a share of the trapped electrons", "neighbours": "O at 2.13, 2.21, 2.29 and 2.36 Å; nearest metal Zn at 2.83 Å", "from_the_defect_Å": 1.67, "in_the_perfect_film": "O at 2.05, 2.09, 2.15, 2.19 and 2.28 Å; nearest metal Zn at 2.96 Å", "moved_from_there_Å": 0.36, "s_electrons_gained_in_r²SCAN": 0.12, "in_the_perfect_film_in_r²SCAN": {"C_Q_MHz": 185, "η": 0.68}, "C_Q_MHz": {"r²SCAN": -171, "LAK": -188, "HSE06": -189}, "η": {"r²SCAN": 0.96, "LAK": 0.88, "HSE06": 0.9}}], "other_atoms_within_4_Å": {"columns": "the atom (and its neighbours), its distance from the defect in Å, C_Q in MHz in the perfect film in r²SCAN, the same here in r²SCAN, LAK and HSE06, and η here in r²SCAN", "rows": ["Zn 57 (3 O, was 4 O) 1.66 25.4 -19.2 -19.1 -19.7 0.65", "In 34 (5 O, was 6 O) 2.06 179 -254 -250 -269 0.63", "O 158 (In2Zn2, was In3Zn) 2.50 2.76 2.70 2.55 2.91 0.37", "O 140 (In2Zn2) 2.86 2.61 2.01 1.91 2.16 0.45", "O 78 (In3, was In3Zn) 2.99 2.92 4.79 4.43 5.07 0.53", "O 151 (In2Zn2) 3.06 -1.38 -1.45 -1.42 -1.38 0.65", "O 117 (In2Zn2) 3.07 -2.32 -2.24 -2.08 -2.33 0.81", "In 16 (5 O) 3.19 -296 270 267 283 0.71", "O 81 (In3Zn) 3.30 1.80 1.60 1.46 1.69 0.46", "O 160 (In2Zn3) 3.38 1.30 -1.80 -1.72 1.86 0.93", "O 90 (In3Zn) 3.40 -2.11 -1.31 -1.19 -1.43 0.40", "In 28 (6 O) 3.42 93 180 179 187 0.64", "Zn 51 (4 O) 3.53 -33.8 -28.3 -28.6 -29.7 0.44", "Zn 38 (4 O) 3.64 -18.1 -15.7 -16.0 -16.3 0.55", "Zn 37 (4 O) 3.67 -21.1 -23.2 -23.4 -24.0 0.75", "O 72 (In3Zn) 3.69 2.74 1.96 -1.91 1.98 0.97", "O 145 (In3) 3.77 5.30 5.37 4.94 5.67 0.51", "Zn 43 (4 O) 3.86 32.9 31.6 32.1 31.9 0.08"]}, "run_times": ["r²SCAN ground state, with core levels and field gradients, in VASP, 2 runs (161 to 162 atoms): 546 to 765 s each on 16 vCPUs (AMD EPYC, Intel Xeon).", "LAK ground state, with core levels and field gradients, in VASP (161 atoms): 730 s on 16 vCPUs (AMD EPYC).", "HSE06 ground state, with core levels and field gradients, in VASP (161 atoms): 2,462 s on 16 vCPUs (AMD EPYC)."]}